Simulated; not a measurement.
{"material": "amorphous SiO₂/largely crystalline HfO₂ with an oxide layer of 75% P and 25% Pr", "family": "dipole layers between amorphous silica and largely crystalline hafnia", "design": {"dopant": "P", "codopant": "Pr", "share": 25}, "added_cations_1e14_per_cm2": {"P": 5.44, "Pr": 1.81}, "method": "Learned potentials made this structure. NEP89 quenched the two films, and PET-MAD relaxed them, and then, with every mass set to 25 u, melted the middle of the stack at 5000 K, held it at 3200 K for 4.5 ps, cooled it to 1400 K in 9 ps and then to 100 K, and relaxed it. r²SCAN in our DFT code at 500 eV (PAW, Γ point, dipole correction) then relaxed it for up to 12 steps, towards 0.12 eV/Å. Atoms tagged 0 stayed where the potentials put them, and those tagged 2 moved as one body. The undoped stacks' and crystalline oxides' values were calculated beforehand in our DFT code, with the same PAW files. A threshold shift is the vacuum step of a blank, which is the same stack with a layer of HfO₂, less this stack's. The learned potential is poor for open 4f shells, so it melted La in place of Pr, and only the DFT relaxation tells the two apart. There Pr is trivalent, with its 4f electrons held in the core, so their levels are left out of the gap. In trials with P alone, no chain of bonds joined the silica to the hafnia in 3 of 16 cells. The shift of such a cell is that of two separate faces with the oxide between them, and not of a bonded gate stack.", "check_against_measurements": "This method missed its check: for six elements, differences between mean shifts were 0.32 V off, where 0.25 was allowed and predicting no change gives 0.44. That supports a large change's direction, and not its size. The other quantities are unchecked. No measured shift was compared for P. No measured shift was compared for Pr.", "limits": "There is no silicon channel, gate metal or fixed charge, and the layer was put at the interface by hand. The potentials have no explicit long-range electrostatics. PET-MAD's energies favour large dipoles more than r²SCAN's do, so it probably exaggerates differences between layers. The slab's free faces can set its gap. The melt's height is fixed by an assumed volume for each oxide, which the added thickness mostly repeats.", "note": "This is one small glass. Its step scatters from glass to glass by 0.6 to 1.2 V, depending on the layer, so only the mean of many is a prediction. A state's shares are as our DFT code divides it among the atoms, and another division would give other shares.", "caution": "Some of these results are doubtful; see the notes after them.", "zero_of_the_shifts": "The blank only adds HfO₂ to HfO₂, which should shift nothing, yet its vacuum step lies 0.26 ± 0.05 V from that of the stack with no layer, for an unknown cause. So the zero of these shifts is unsure by about that much, and those from the blank were mostly more negative than the measured ones.", "threshold_shift_of_all_cells_V": {"mean": -0.481, "standard_error": 0.098, "cells": 127, "mean_from_the_stack_with_no_layer": -0.208}, "r2SCAN": {"vacuum_step_hafnia_less_silica_eV": -0.178, "slab_gap_eV": 4.25, "highest_filled_state_shares": {"O": 0.95, "Si": 0.0, "Hf": 0.02, "P": 0.03, "Pr": 0.0}, "lowest_empty_state_shares": {"O": 0.69, "Si": 0.28, "Hf": 0.0, "P": 0.0, "Pr": 0.02}, "threshold_shift_V": -1.498, "largest_force_left_eV_per_angstrom": 0.421, "dopants": {"P": {"effective_coordination_number": 3.91, "oxygen_bond_angstrom": 1.538, "share_of_its_oxygens_on_Si": 0.09, "share_of_its_oxygens_on_Hf": 0.52}, "Pr": {"effective_coordination_number": 5.33, "oxygen_bond_angstrom": 2.429, "share_of_its_oxygens_on_Si": 0.25, "share_of_its_oxygens_on_Hf": 0.17}}, "Si_O_Si_bridges": 47, "oxygens_on_one_Si": 2, "O_O_bonds": 0}, "structure_from_the_learned_potentials": {"cell_angstrom": [10.5, 10.5, 30.0], "elements": "O O O O Si O O Si Si Si O O Si O O O O Si Si O O O O O Si Si O Si O O O O O Si Si Si O Si Si Si Si O O O O O O Si O O O O O O O O O O Si Si Si O O Si O O Si O O O Si O O O Hf O O Hf O O O Hf O O Hf O Hf Hf O O O O Hf Hf Hf O O O Hf Hf O O O O O O O Hf Hf Hf Hf O O Hf Hf O O O O Hf O O Hf Hf O Hf O Hf O O O Hf O O O O O O Hf O O O O O O P O P O O O O O P Pr P O O O O P O O O O P O O O Pr", "tags": "01001011111001110110111010011010100000000111001001101010000100000110111021211212122221222112111221122222221111111222111112112112121212122222121111111111111111111111111111", "positions_angstrom": [[6.782, 2.084, 7.399], [9.455, 8.508, 10.447], [2.41, 1.189, 8.196], [6.141, 0.869, 5.159], [1.17, 6.397, 11.905], [6.708, 7.78, 6.427], [5.376, 7.33, 12.17], [0.0, 0.903, 11.403], [10.15, 5.329, 9.655], [6.527, 8.412, 11.787], [6.228, 1.079, 17.247], [4.824, 8.987, 5.28], [7.979, 6.825, 6.845], [4.915, 1.98, 11.954], [4.482, 6.115, 9.971], [0.83, 6.229, 10.324], [10.348, 5.186, 8.081], [2.486, 0.332, 9.603], [8.363, 7.531, 9.739], [9.706, 1.882, 7.801], [1.456, 0.89, 10.722], [10.111, 10.151, 12.398], [8.732, 5.993, 10.131], [5.014, 4.557, 7.596], [5.252, 0.643, 11.03], [10.426, 5.354, 6.465], [1.465, 5.712, 6.013], [10.235, 3.827, 12.034], [2.128, 9.308, 9.225], [2.702, 5.34, 8.291], [10.161, 3.889, 10.42], [10.083, 3.88, 5.909], [7.783, 1.949, 13.237], [9.359, 0.531, 8.635], [7.016, 2.098, 5.786], [4.957, 0.007, 5.887], [5.346, 5.989, 5.337], [6.513, 0.741, 8.256], [1.21, 9.049, 7.919], [5.143, 7.518, 5.947], [9.977, 2.309, 6.255], [6.91, 8.018, 10.241], [9.693, 7.396, 18.132], [0.796, 4.927, 12.57], [9.336, 6.486, 5.97], [7.905, 10.429, 8.274], [3.885, 0.204, 10.346], [2.366, 6.455, 7.164], [0.948, 1.643, 5.92], [5.92, 9.932, 11.872], [6.19, 1.106, 9.796], [7.331, 5.355, 7.035], [0.175, 7.54, 12.551], [8.602, 1.874, 5.446], [4.413, 3.567, 9.861], [1.222, 7.476, 7.709], [6.362, 3.542, 5.386], [3.753, 7.246, 6.81], [2.174, 0.802, 6.6], [4.273, 6.274, 11.604], [5.979, 4.816, 6.315], [10.334, 9.829, 8.194], [5.356, 10.391, 7.485], [4.13, 4.898, 8.912], [1.809, 9.721, 6.572], [2.754, 6.726, 12.026], [5.115, 3.503, 11.34], [3.577, 0.885, 5.779], [9.42, 0.937, 10.207], [4.477, 4.741, 12.169], [9.553, 8.628, 12.069], [8.545, 7.534, 8.165], [7.587, 5.471, 23.015], [7.267, 4.552, 19.8], [2.335, 6.59, 23.311], [2.438, 6.782, 21.224], [5.792, 6.223, 17.29], [9.337, 1.339, 23.312], [9.142, 6.758, 21.217], [7.584, 7.998, 22.822], [0.359, 6.235, 16.189], [4.085, 4.007, 24.411], [4.077, 2.75, 22.828], [5.835, 7.963, 24.774], [2.334, 1.342, 23.312], [7.553, 9.77, 19.064], [5.837, 6.589, 23.306], [4.084, 9.256, 24.409], [2.338, 5.156, 24.841], [1.696, 4.686, 17.655], [3.887, 9.3, 18.893], [0.582, 7.997, 22.825], [7.634, 8.448, 20.716], [2.375, 0.284, 19.121], [4.017, 2.708, 20.668], [5.838, 5.155, 24.835], [0.583, 2.748, 22.83], [9.497, 9.178, 20.65], [5.563, 10.258, 18.814], [5.836, 1.34, 23.311], [9.336, 2.712, 24.783], [2.333, 7.964, 24.78], [5.835, 10.404, 24.838], [2.336, 10.406, 24.839], [4.085, 0.225, 23.019], [7.585, 2.747, 22.827], [4.439, 4.326, 19.567], [9.088, 5.638, 19.467], [7.808, 2.75, 20.646], [0.558, 2.537, 20.662], [3.95, 8.193, 20.652], [2.158, 3.868, 20.566], [7.553, 7.486, 16.046], [0.585, 9.252, 24.41], [7.586, 9.252, 24.408], [9.336, 10.402, 24.839], [8.004, 2.014, 18.72], [3.956, 6.806, 19.197], [5.762, 6.851, 21.115], [8.262, 8.744, 17.447], [10.186, 8.714, 16.258], [7.586, 0.222, 23.021], [2.443, 5.483, 19.43], [5.779, 5.858, 19.281], [9.334, 7.961, 24.777], [0.504, 7.946, 20.761], [9.588, 3.929, 20.479], [7.587, 4.005, 24.408], [4.137, 1.328, 19.2], [9.334, 5.155, 24.837], [7.896, 2.535, 16.192], [0.586, 4.004, 24.414], [2.387, 1.416, 21.157], [5.834, 2.715, 24.779], [7.536, 7.14, 19.136], [0.586, 0.221, 23.02], [0.587, 5.47, 23.021], [2.334, 2.714, 24.784], [9.337, 6.588, 23.308], [4.077, 8.0, 22.825], [9.312, 1.527, 21.241], [4.084, 5.473, 23.02], [5.924, 1.994, 21.094], [0.577, 6.151, 19.724], [2.021, 9.255, 20.484], [2.861, 1.031, 15.744], [0.293, 3.737, 15.724], [0.398, 4.747, 16.844], [5.107, 7.532, 15.196], [6.779, 3.609, 11.456], [6.059, 8.776, 17.302], [8.814, 4.183, 12.779], [2.494, 0.375, 17.085], [0.359, 7.601, 17.059], [5.529, 2.026, 15.037], [7.724, 1.516, 17.318], [8.622, 0.312, 16.85], [3.476, 2.446, 15.949], [6.509, 3.971, 13.918], [3.983, 0.289, 14.99], [7.448, 3.398, 12.897], [0.795, 1.488, 19.038], [1.558, 1.095, 14.912], [0.006, 2.24, 12.392], [7.994, 8.403, 12.582], [6.0, 7.448, 16.347], [5.703, 9.415, 20.706], [1.652, 7.806, 17.748], [9.666, 4.665, 17.741], [9.926, 1.682, 15.0]]}, "structure_after_r2SCAN": {"cell_angstrom": [10.5, 10.5, 30.0], "elements": "O O O O Si O O Si Si Si O O Si O O O O Si Si O O O O O Si Si O Si O O O O O Si Si Si O Si Si Si Si O O O O O O Si O O O O O O O O O O Si Si Si O O Si O O Si O O O Si O O O Hf O O Hf O O O Hf O O Hf O Hf Hf O O O O Hf Hf Hf O O O Hf Hf O O O O O O O Hf Hf Hf Hf O O Hf Hf O O O O Hf O O Hf Hf O Hf O Hf O O O Hf O O O O O O Hf O O O O O O P O P O O O O O P Pr P O O O O P O O O O P O O O Pr", "tags": "01001011111001110110111010011010100000000111001001101010000100000110111021211212122221222112111221122222221111111222111112112112121212122222121111111111111111111111111111", "positions_angstrom": [[6.782, 2.084, 7.399], [9.46, 8.51, 10.436], [2.41, 1.189, 8.196], [6.141, 0.869, 5.159], [1.183, 6.412, 11.888], [6.708, 7.78, 6.427], [5.407, 7.316, 12.138], [-0.002, 0.911, 11.37], [10.173, 5.32, 9.664], [6.535, 8.4, 11.746], [5.606, 0.146, 16.541], [4.824, 8.987, 5.28], [7.979, 6.825, 6.845], [4.893, 1.975, 11.932], [4.503, 6.079, 9.993], [0.836, 6.259, 10.304], [10.348, 5.186, 8.081], [2.496, 0.314, 9.595], [8.379, 7.516, 9.738], [9.706, 1.882, 7.801], [1.449, 0.838, 10.703], [10.028, 10.177, 12.381], [8.747, 5.982, 10.125], [5.014, 4.557, 7.596], [5.249, 0.63, 11.024], [10.426, 5.354, 6.465], [1.465, 5.712, 6.013], [10.246, 3.825, 12.056], [2.153, 9.291, 9.201], [2.702, 5.34, 8.291], [10.238, 3.888, 10.421], [10.083, 3.88, 5.909], [7.875, 1.843, 12.776], [9.359, 0.531, 8.635], [7.016, 2.098, 5.786], [4.957, 0.007, 5.887], [5.346, 5.989, 5.337], [6.513, 0.741, 8.256], [1.21, 9.049, 7.919], [5.143, 7.518, 5.947], [9.977, 2.309, 6.255], [6.924, 8.018, 10.207], [9.142, 6.684, 17.37], [0.78, 4.964, 12.558], [9.336, 6.486, 5.97], [7.905, 10.429, 8.274], [3.893, 0.187, 10.326], [2.366, 6.455, 7.164], [0.948, 1.643, 5.92], [5.931, 9.917, 11.838], [6.176, 1.111, 9.786], [7.331, 5.355, 7.035], [0.209, 7.58, 12.519], [8.602, 1.874, 5.446], [4.325, 3.531, 9.82], [1.222, 7.476, 7.709], [6.362, 3.542, 5.386], [3.753, 7.246, 6.81], [2.174, 0.802, 6.6], [4.28, 6.246, 11.65], [5.979, 4.816, 6.315], [10.334, 9.829, 8.194], [5.356, 10.391, 7.485], [4.13, 4.898, 8.912], [1.809, 9.721, 6.572], [2.764, 6.725, 11.997], [5.079, 3.487, 11.271], [3.577, 0.885, 5.779], [9.409, 0.944, 10.19], [4.449, 4.687, 12.147], [9.55, 8.618, 12.057], [8.545, 7.534, 8.165], [7.063, 4.287, 22.21], [6.777, 3.38, 18.986], [1.811, 5.406, 22.507], [1.918, 5.586, 20.434], [5.294, 4.96, 16.455], [8.813, 0.154, 22.508], [8.663, 5.594, 20.394], [7.061, 6.813, 22.018], [0.232, 5.717, 15.663], [3.561, 2.822, 23.607], [3.553, 1.566, 22.024], [5.312, 6.779, 23.97], [1.811, 0.157, 22.508], [7.02, 8.595, 18.182], [5.313, 5.405, 22.502], [3.56, 8.072, 23.605], [1.814, 3.972, 24.037], [1.287, 3.809, 16.87], [3.388, 8.085, 18.09], [0.058, 6.812, 22.021], [7.111, 7.271, 19.893], [1.814, -1.013, 18.173], [3.466, 1.485, 19.879], [5.314, 3.971, 24.031], [0.059, 1.563, 22.026], [8.928, 8.07, 19.961], [4.998, 9.125, 18.028], [5.312, 0.155, 22.507], [8.812, 1.527, 23.979], [1.809, 6.779, 23.976], [5.311, 9.219, 24.034], [1.812, 9.221, 24.035], [3.561, -0.96, 22.215], [7.061, 1.563, 22.023], [3.934, 3.149, 18.847], [8.61, 4.51, 18.675], [7.28, 1.608, 19.878], [0.044, 1.274, 19.82], [3.439, 7.026, 19.869], [1.606, 2.648, 19.761], [6.925, 6.373, 15.15], [0.061, 8.068, 23.606], [7.062, 8.067, 23.604], [8.812, 9.218, 24.035], [7.511, 0.779, 18.018], [3.441, 5.629, 18.393], [5.245, 5.664, 20.317], [7.615, 7.764, 16.47], [9.54, 7.917, 15.365], [7.062, -0.962, 22.217], [1.954, 4.306, 18.76], [5.272, 4.679, 18.509], [8.811, 6.776, 23.973], [-0.024, 6.895, 19.964], [9.144, 2.756, 19.519], [7.063, 2.821, 23.604], [3.571, 0.091, 18.473], [8.811, 3.97, 24.033], [7.318, 1.698, 15.678], [0.062, 2.82, 23.61], [1.817, 0.227, 20.369], [5.311, 1.53, 23.975], [7.009, 5.926, 18.336], [0.062, -0.964, 22.216], [0.064, 4.285, 22.217], [1.81, 1.53, 23.98], [8.814, 5.404, 22.504], [3.553, 6.815, 22.021], [8.788, 0.386, 20.439], [3.561, 4.289, 22.216], [5.412, 0.807, 20.272], [0.105, 5.204, 18.778], [1.578, 8.094, 19.78], [2.558, 0.525, 15.183], [-0.039, 3.341, 14.774], [0.063, 4.15, 16.038], [4.411, 6.248, 14.476], [6.729, 3.612, 11.265], [5.441, 7.577, 16.486], [8.739, 4.185, 12.608], [2.424, -0.591, 16.226], [-0.214, 7.067, 16.379], [5.03, 2.062, 14.811], [7.108, 0.486, 16.593], [7.933, -0.653, 15.928], [2.998, 1.875, 15.808], [6.499, 3.704, 13.751], [3.695, 0.246, 14.182], [7.444, 3.295, 12.668], [0.27, 0.242, 18.153], [1.186, 0.636, 14.505], [0.014, 2.227, 12.338], [7.99, 8.396, 12.564], [5.404, 6.243, 15.55], [5.198, 8.236, 19.886], [0.887, 7.715, 17.146], [9.244, 3.968, 16.787], [9.522, 1.188, 14.547]]}, "notes_on_the_results": {"known_limit": "Where our DFT code holds a lanthanide's 4f shell in the core, it uses pslibrary's PAW files with an added f projector. That projector was set by agreement with VASP, so a repeat in VASP isn't wholly independent. "}, "run_times": ["melt and quench of 2 cells with the learned potential PET-MAD, 64 runs (170 atoms): 2,153 to 7,219 s each on 4 vCPUs (AMD EPYC, Intel Xeon).", "r²SCAN relaxation in our DFT code, 128 runs (170 atoms): 154 to 1,458 s each on 16 vCPUs (AMD EPYC, Intel Xeon).", "HSE06 single point in our DFT code, 4 runs (170 atoms): 589 to 889 s each on 16 vCPUs (AMD EPYC, Intel Xeon)."]}